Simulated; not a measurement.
{"material": "amorphous Ba₂P₂O₇ on 4H-SiC", "family": "amorphous insulators on GaN and silicon carbide", "design": {"channel": "4H-SiC", "host": "P", "guest": "Ba", "share": 0.5, "nitrogen": 0}, "what": "one cell of amorphous Ba₂P₂O₇", "formula": "Ba18O63P18", "method": "Quenched from the melt with the learned potential PET-MAD, which also gave the vibrations, and relaxed with its cell in r²SCAN (our DFT code). The gap with vibrations is from one snapshot, so its difference from the gap at rest is noisy. A gap is at Γ. It passes over one filled level for every 20 anions, and up to as many empty ones that are spread over fewer than ten atoms. The optical permittivity is from r²SCAN in VASP.", "check_against_measurements": {"summary": "Barriers for holes were compared with 18 photoemission values from three groups, mostly of simple oxides on GaN. A change of insulator within one group's values was 0.63 eV off, against 1.03 eV for predicting no change, but among the metal oxides alone it was hardly better than predicting no change. Barriers for electrons failed the same check (1.6 eV off, no better than no change), and oxynitrides, the interface's own dipole and the other properties are unchecked.", "properties": {"barrier for holes": {"bar": "missed, with an error in a change of 0.63 eV, where 0.5 was allowed and predicting no change gives 1.03", "least_change_taken_as_resolved": "0.65 eV"}}, "failed": {"barrier for electrons": "an error in a change of 1.63 eV, against a bar of 0.50 and 1.60 for predicting no change"}}, "known_limit": "Against 12 measured cases on GaN and SiC, ten of this method's conduction edges were within about 0.8 eV, as often high as low. MgO's was about 3 eV too low, and that of an oxide of Al and Ti 1.5 eV too high. So a change in the barrier for electrons between insulators was no better than predicting none.", "caveats": ["By our own rule, a cell is partly crystallised if its cations' strongest Bragg peak is over half a perfect crystal's. Glassy ones have 0.15 to 0.4 of it, and some lie between.", "The hybrid's gaps of these glasses can miss those of real films by about 2 eV either way. Silica's is 9.9 eV against a measured 8.9 (Afanas'ev and Stesmans, 2000), and MgO's barriers on GaN are 2.3 eV for holes and 0.1 for electrons, against a measured 1.2 and 2.8 (Supardan and colleagues, 2019)."], "quench_ps": 14.1, "partly_crystallised": false, "density_g_cm3": 3.926, "optical_permittivity_zz": 2.543, "gap_ev": {"r2scan": 5.02, "hse06": 6.073, "dielectric_dependent_pbe0": 8.199, "dielectric_dependent_pbe0_with_vibrations": 8.044}, "cations": {"Ba": {"anions_around": 7.278, "median_bond_angstrom": 2.809}, "P": {"anions_around": 4.0, "median_bond_angstrom": 1.528}}, "largest_force_left_ev_angstrom": 0.051, "structure_from_learned_potential": {"lattice_angstrom": [[11.983, 0.0, 0.0], [0.0, 11.983, 0.0], [0.0, 0.0, 11.983]], "sites_fractional": [["O", 0.3258, 0.8256, 0.1321], ["Ba", 0.0493, 0.9872, 0.118], ["Ba", 0.5952, 0.4601, 0.6725], ["O", 0.89, 0.5701, 0.6086], ["O", 0.3818, 0.8379, 0.5777], ["O", 0.1877, 0.5724, 0.7329], ["O", 0.1937, 0.4954, 0.1528], ["Ba", 0.885, 0.3072, 0.1688], ["O", 0.0866, 0.0326, 0.633], ["O", 0.557, 0.4178, 0.4302], ["P", 0.8096, 0.0607, 0.2924], ["O", 0.3025, 0.2787, 0.3129], ["O", 0.4405, 0.9134, 0.9767], ["O", 0.4644, 0.2328, 0.942], ["O", 0.0366, 0.8271, 0.6439], ["Ba", 0.581, 0.6984, 0.939], ["O", 0.1034, 0.3371, 0.2594], ["O", 0.7244, 0.3734, 0.311], ["P", 0.5935, 0.9249, 0.7391], ["O", 0.6466, 0.1258, 0.9663], ["O", 0.3623, 0.6865, 0.7244], ["Ba", 0.0806, 0.6325, 0.5142], ["O", 0.152, 0.1412, 0.2561], ["O", 0.6642, 0.9098, 0.8416], ["P", 0.9043, 0.7849, 0.987], ["O", 0.3943, 0.6026, 0.0288], ["O", 0.6278, 0.3108, 0.0594], ["O", 0.9914, 0.5038, 0.2179], ["P", 0.5582, 0.1991, 0.0184], ["P", 0.9046, 0.8622, 0.4055], ["Ba", 0.8295, 0.6453, 0.213], ["P", 0.8513, 0.4664, 0.5435], ["O", 0.6942, 0.6044, 0.7886], ["O", 0.9788, 0.7702, 0.3638], ["O", 0.1568, 0.519, 0.3546], ["O", 0.6505, 0.9005, 0.6312], ["O", 0.7835, 0.7673, 0.034], ["Ba", 0.8718, 0.4878, 0.8305], ["O", 0.9163, 0.908, 0.9496], ["O", 0.8812, 0.9413, 0.3005], ["O", 0.5339, 0.6883, 0.5948], ["P", 0.2992, 0.5723, 0.6728], ["Ba", 0.8053, 0.7546, 0.6975], ["O", 0.5337, 0.4687, 0.9546], ["P", 0.3219, 0.8988, 0.0167], ["P", 0.029, 0.2622, 0.92], ["Ba", 0.1709, 0.6176, 0.974], ["O", 0.4318, 0.4193, 0.1354], ["P", 0.652, 0.4105, 0.9761], ["P", 0.9971, 0.945, 0.6173], ["O", 0.0076, 0.3769, 0.9752], ["Ba", 0.3174, 0.2885, 0.7799], ["O", 0.9411, 0.4267, 0.4652], ["O", 0.249, 0.8267, 0.9392], ["P", 0.4331, 0.8181, 0.2142], ["P", 0.6621, 0.4642, 0.373], ["O", 0.5329, 0.7668, 0.153], ["O", 0.5039, 0.0687, 0.5235], ["O", 0.4937, 0.8331, 0.7524], ["O", 0.3237, 0.4225, 0.9537], ["P", 0.4715, 0.1149, 0.6367], ["Ba", 0.2422, 0.9196, 0.737], ["O", 0.1538, 0.2364, 0.9084], ["P", 0.1803, 0.2422, 0.328], ["O", 0.6395, 0.5702, 0.3085], ["Ba", 0.3807, 0.5338, 0.3236], ["O", 0.7324, 0.4879, 0.0346], ["P", 0.1117, 0.4725, 0.246], ["Ba", 0.5248, 0.204, 0.3464], ["O", 0.9876, 0.7628, 0.0839], ["Ba", 0.9655, 0.2157, 0.5538], ["Ba", 0.6345, 0.9541, 0.0964], ["Ba", 0.5706, 0.8657, 0.4333], ["O", 0.3772, 0.4781, 0.7033], ["O", 0.7425, 0.5101, 0.4763], ["O", 0.1424, 0.2411, 0.4471], ["O", 0.3515, 0.0931, 0.6726], ["Ba", 0.8268, 0.0865, 0.8562], ["O", 0.8106, 0.3767, 0.6243], ["O", 0.3965, 0.748, 0.3129], ["P", 0.4455, 0.7572, 0.6484], ["O", 0.9757, 0.1719, 0.9983], ["O", 0.6893, 0.0311, 0.3199], ["O", 0.9291, 0.7019, 0.8916], ["O", 0.5038, 0.2354, 0.6539], ["Ba", 0.2903, 0.2328, 0.0881], ["O", 0.4652, 0.9369, 0.249], ["O", 0.7973, 0.8235, 0.4564], ["O", 0.6909, 0.363, 0.8667], ["O", 0.9697, 0.2573, 0.8048], ["O", 0.8263, 0.0847, 0.1686], ["O", 0.5161, 0.1537, 0.1298], ["O", 0.2599, 0.0071, 0.0428], ["P", 0.4124, 0.4778, 0.0255], ["O", 0.9724, 0.9467, 0.4823], ["O", 0.2913, 0.5914, 0.5483], ["O", 0.8633, 0.1463, 0.3669], ["O", 0.888, 0.9793, 0.6712], ["O", 0.5414, 0.0443, 0.7358]]}, "structure_after_r2scan": {"lattice_angstrom": [[11.661, 0.264, -0.441], [0.264, 11.947, -0.658], [-0.441, -0.658, 12.316]], "sites_fractional": [["O", 0.3284, 0.8363, 0.1239], ["Ba", 0.0555, 0.9836, 0.1109], ["Ba", 0.6022, 0.4367, 0.6484], ["O", 0.9182, 0.5684, 0.6426], ["O", 0.2625, 0.8062, 0.613], ["O", 0.2171, 0.5832, 0.7558], ["O", 0.1996, 0.487, 0.1639], ["Ba", 0.8978, 0.308, 0.1886], ["O", 0.0499, 0.0261, 0.6425], ["O", 0.5875, 0.4197, 0.4181], ["P", 0.8271, 0.0704, 0.2869], ["O", 0.3057, 0.2757, 0.3081], ["O", 0.4231, 0.8912, 0.9589], ["O", 0.449, 0.2252, 0.9503], ["O", 0.9928, 0.8234, 0.6385], ["Ba", 0.5531, 0.684, 0.9111], ["O", 0.1052, 0.3648, 0.2852], ["O", 0.7579, 0.4391, 0.3015], ["P", 0.5794, 0.9102, 0.7186], ["O", 0.6286, 0.1016, 0.9662], ["O", 0.3987, 0.6826, 0.718], ["Ba", 0.0982, 0.6459, 0.5394], ["O", 0.13, 0.1651, 0.2393], ["O", 0.6306, 0.886, 0.8287], ["P", 0.8943, 0.7724, 0.9996], ["O", 0.3975, 0.6073, 0.0361], ["O", 0.6343, 0.2959, 0.0575], ["O", 0.9915, 0.5176, 0.2122], ["P", 0.5498, 0.1886, 0.023], ["P", 0.9207, 0.8725, 0.3905], ["Ba", 0.7984, 0.6348, 0.2011], ["P", 0.8728, 0.4734, 0.5602], ["O", 0.6921, 0.5844, 0.7803], ["O", 0.0319, 0.8091, 0.3961], ["O", 0.1618, 0.5629, 0.3538], ["O", 0.6432, 0.8533, 0.6261], ["O", 0.7693, 0.746, 0.0224], ["Ba", 0.8708, 0.4686, 0.84], ["O", 0.8901, 0.8877, 0.9526], ["O", 0.9234, 0.9685, 0.3085], ["O", 0.4507, 0.7275, 0.5304], ["P", 0.3279, 0.5637, 0.6994], ["Ba", 0.8143, 0.7496, 0.7408], ["O", 0.5393, 0.46, 0.969], ["P", 0.3111, 0.9001, 0.0136], ["P", 0.046, 0.2448, 0.8979], ["Ba", 0.1669, 0.6152, 0.9853], ["O", 0.4449, 0.4353, 0.1445], ["P", 0.6563, 0.3881, 0.9793], ["P", 0.9537, 0.9437, 0.6262], ["O", 0.0618, 0.3653, 0.9527], ["Ba", 0.3319, 0.297, 0.7816], ["O", 0.9594, 0.431, 0.48], ["O", 0.2127, 0.8362, 0.9486], ["P", 0.4442, 0.8246, 0.2028], ["P", 0.6797, 0.4939, 0.3856], ["O", 0.5447, 0.7704, 0.1404], ["O", 0.4961, 0.0435, 0.5137], ["O", 0.4478, 0.8731, 0.7009], ["O", 0.3225, 0.4233, 0.9655], ["P", 0.4763, 0.105, 0.6249], ["Ba", 0.2258, 0.9754, 0.7745], ["O", 0.1639, 0.1922, 0.863], ["P", 0.1801, 0.2548, 0.3255], ["O", 0.6301, 0.6071, 0.3547], ["Ba", 0.3919, 0.5524, 0.3393], ["O", 0.751, 0.4586, 0.0371], ["P", 0.1154, 0.4927, 0.2523], ["Ba", 0.5074, 0.1632, 0.3427], ["O", 0.9723, 0.7748, 0.1055], ["Ba", 0.9831, 0.2142, 0.5483], ["Ba", 0.6473, 0.9434, 0.0888], ["Ba", 0.5968, 0.8401, 0.4204], ["O", 0.4159, 0.4876, 0.7555], ["O", 0.7589, 0.5293, 0.4995], ["O", 0.1568, 0.243, 0.4413], ["O", 0.3587, 0.0947, 0.6672], ["Ba", 0.8064, 0.1035, 0.861], ["O", 0.8284, 0.3793, 0.6197], ["O", 0.4118, 0.7565, 0.2908], ["P", 0.3862, 0.7691, 0.6267], ["O", 0.9991, 0.1721, 0.982], ["O", 0.7099, 0.0307, 0.3072], ["O", 0.9411, 0.6777, 0.9158], ["O", 0.5114, 0.2265, 0.6388], ["Ba", 0.27, 0.257, 0.0828], ["O", 0.4776, 0.9442, 0.2487], ["O", 0.814, 0.8062, 0.3598], ["O", 0.6844, 0.3335, 0.8681], ["O", 0.958, 0.2457, 0.7977], ["O", 0.8398, 0.0825, 0.1662], ["O", 0.5167, 0.1573, 0.1316], ["O", 0.2675, 0.0206, 0.0451], ["P", 0.4185, 0.4821, 0.037], ["O", 0.8992, 0.9528, 0.5009], ["O", 0.3119, 0.5362, 0.5768], ["O", 0.8644, 0.1748, 0.3587], ["O", 0.8524, 0.9798, 0.6929], ["O", 0.5662, 0.0416, 0.7135]]}, "run_times": ["r²SCAN and HSE06 on the channel's crystal in our DFT code (8 atoms): 8 s on 16 vCPUs (Intel Xeon).", "melt, quench and vibrations of the glass with PET-MAD, 6 runs (99 atoms): 2,011 to 3,198 s each on 4 vCPUs (AMD EPYC).", "r²SCAN relaxation of the glass in our DFT code, 6 runs (99 atoms): 375 to 637 s each on 16 vCPUs (AMD EPYC, Intel Xeon).", "levels of the glass in our DFT code, once with HSE06 and twice with dielectric-dependent PBE0, 6 runs (99 atoms): 224 to 666 s each on 16 vCPUs (AMD EPYC, Intel Xeon).", "melt and quench of the insulator on the channel with PET-MAD, 10 runs (279 atoms): 1,314 to 1,644 s each on 16 vCPUs (AMD EPYC).", "r²SCAN relaxation of the stack in our DFT code, 10 runs (375 atoms): 294 to 731 s each on 16 vCPUs (Intel Xeon)."]}